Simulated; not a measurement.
{"material": "amorphous Nb₂₅Ni₂₅Ti₂₅Zr₂₅", "nominal_atomic_percent": {"Nb": 25.0, "Ni": 25.0, "Ti": 25.0, "Zr": 25.0}, "how_its_cells_were_made": "The learned potential PET-MAD-S 1.6 cooled 6 melts of about 96 atoms (starting temperature 1800 to 2200 K) at 14 to 17 K/ps, with its pressure corrected to DFT's, to 45% of their starting temperature, and then to 300 K in a few ps. VASP, in r²SCAN at one k-point, without spin, then relaxed each glass's atoms and volume at 0 K. So fast a quench leaves more disorder than a real glass has, and the composition may really crystallise or unmix.", "cell": "Number 6 of 6. One cell's values scatter about the glass's.", "atoms_in_the_cell": {"Nb": 24, "Ni": 24, "Ti": 24, "Zr": 24}, "structure": {"method": "A learned potential's quench, relaxed in r²SCAN by VASP.", "cubic_cell_side_angstrom": 11.807, "positions_angstrom": {"Nb": [[6.72, 2.53, 9.23], [0.44, 6.14, 8.75], [2.94, 5.49, 7.07], [7.48, 11.16, 1.97], [2.43, 5.24, 10.07], [8.16, 9.42, 11.56], [5.06, 5.1, 9.12], [4.77, 0.79, 10.1], [2.0, 1.88, 3.32], [2.45, 3.67, 5.4], [11.52, 6.18, 2.43], [8.2, 7.54, 7.0], [0.49, 5.84, 5.58], [5.71, 6.69, 6.73], [0.66, 3.56, 7.91], [7.36, 11.16, 9.69], [0.12, 10.15, 5.4], [10.0, 5.32, 6.9], [7.53, 0.13, 4.6], [6.14, 9.45, 7.38], [9.62, 3.49, 9.0], [9.37, 6.41, 9.66], [2.83, 10.41, 11.66], [0.23, 3.69, 3.13]], "Ni": [[5.66, 8.51, 0.69], [4.59, 5.16, 4.76], [0.46, 9.41, 0.31], [8.62, 6.2, 2.58], [10.7, 8.25, 10.55], [11.27, 1.7, 9.89], [10.21, 0.53, 5.42], [8.97, 0.94, 8.64], [7.51, 6.86, 0.51], [9.46, 2.46, 4.06], [5.14, 0.6, 2.8], [9.76, 6.06, 0.33], [3.15, 5.91, 1.04], [0.71, 11.77, 11.19], [6.72, 4.57, 1.67], [1.67, 8.11, 6.95], [10.05, 4.89, 4.29], [1.15, 7.99, 4.43], [0.54, 10.59, 7.7], [7.6, 8.53, 2.42], [1.15, 11.31, 1.7], [5.13, 10.75, 5.11], [9.21, 1.06, 2.14], [8.69, 8.99, 9.04]], "Ti": [[7.52, 4.96, 8.07], [7.0, 8.96, 4.77], [10.39, 10.94, 0.98], [5.15, 9.86, 2.86], [2.39, 5.79, 3.53], [0.02, 1.75, 0.89], [3.74, 7.85, 11.06], [5.31, 5.95, 0.16], [1.67, 2.47, 10.42], [9.41, 10.22, 3.59], [1.44, 0.98, 5.87], [5.58, 3.7, 6.5], [0.73, 6.99, 0.04], [3.8, 7.67, 8.31], [1.75, 4.07, 0.94], [7.62, 4.57, 10.97], [4.65, 9.98, 9.53], [1.93, 0.17, 9.1], [11.15, 0.94, 7.6], [9.85, 8.19, 1.37], [5.53, 10.87, 0.2], [0.05, 9.26, 2.77], [11.37, 0.49, 3.44], [11.3, 2.97, 5.55]], "Zr": [[9.87, 7.6, 4.52], [10.96, 8.23, 7.54], [2.56, 10.88, 3.81], [6.56, 7.58, 9.75], [10.61, 10.71, 9.79], [3.53, 2.56, 8.08], [4.27, 1.48, 5.03], [8.95, 10.56, 6.79], [2.76, 8.26, 2.01], [5.62, 6.83, 2.9], [11.29, 4.34, 11.14], [3.71, 8.08, 5.06], [4.34, 3.77, 2.58], [3.33, 1.16, 0.92], [1.48, 8.92, 9.58], [9.1, 1.46, 11.29], [7.57, 5.34, 4.87], [6.47, 1.96, 0.69], [8.4, 2.46, 6.46], [3.18, 10.53, 6.92], [6.89, 2.65, 3.63], [9.32, 3.78, 1.76], [6.06, 0.45, 7.29], [4.4, 3.48, 11.27]]}}, "density": {"method": "The volume that VASP's r²SCAN gave after the learned potential's quench.", "known_error": "Against 31 measured amorphous metals it was 3% high on average, and its root-mean-square error in a change was 9%.", "g_per_cm3": 7.04}, "resistivity": {"method": "Calculated by the Kubo–Greenwood formula, in r²SCAN without spin, by our plane-wave PAW DFT code, at 500 eV on a shifted 3×3×3 mesh. The formula's delta function is broadened to a half-width of 0.1 eV at 1/e of its height. The conductivity is averaged over the axes. The structure is VASP's relaxed one, with no thermal motion, so the temperature enters only by the Fermi function. Spin–orbit coupling, localisation beyond the cell, and a real sample's impurities, voids and surfaces are left out.", "known_error": "It narrowly missed our bar on 93 measured amorphous metals with under 40% of Mn, Fe and Co. It was about 10% low on average, and the root-mean-square error of the logarithm was 26% (32% among films), against 53% for one constant. By a split made afterwards, the 71 that are based on transition metals give 21% against 28%, with 83% of clearly different pairs in the right order, where our bar is 85%. All ten that measure over 300 µΩ cm came out at 0.4 to 0.7 of that. Only one of the 93 held nitrogen, and none was a boride or phosphide of an early transition metal.", "at_300_k_microohm_cm": 142.0, "at_other_broadenings_microohm_cm": {"0.05 eV": 151.0, "0.2 eV": 141.0, "0.4 eV": 136.0}, "notes_on_the_results": {"cautions": ["Among the checked alloys that were calculated at 100 to 200 µΩ cm, one constant did as well as this method (22%), so a small difference from another such alloy may not be real."]}}, "density_of_states": {"method": "Our sums over the same levels, in r²SCAN without spin, by our plane-wave PAW DFT code, each broadened by exp(−x²/s²) with s = 0.15 eV, and counting both spins.", "known_error": "It wasn't checked against measurements. A measured Sommerfeld coefficient is larger than the bare one, by the electrons' coupling to vibrations and spins.", "at_the_fermi_level_per_ev_and_atom": 1.0}, "run_times": ["r²SCAN ground state and Kubo–Greenwood sums in our DFT code (96 atoms): 366 s on 16 vCPUs (AMD EPYC)."]}